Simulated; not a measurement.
{"formula": "CoPaNpS4", "space_group": "P-1", "property": "refractive index and optical absorption", "method": {"name": "r²SCAN by independent particles, moved to HSE06's gap, without excitons, local fields, phonons or spin–orbit coupling", "program": "dft", "known_error": "We have no test on magnets, and in our tests on 54 other crystals with direct gaps over 1.2 eV, it missed the refractive index measured below the gap by 3% on average."}, "notes": ["Spin–orbit coupling, which is left out, splits a partly filled f shell, and may change the gap and this spectrum markedly.", "HSE06 can open a false gap in a magnetic chalcogenide, pnictide or intermetallic compound of V, Cr, Fe, Co or Ni that is really a metal, or make a real gap far too wide: in one of our tests three times the measured one.", "The onsets share the error of HSE06's gap. We have no test on such magnets, and in our tests on four magnetic dioxides of actinides HSE06 missed the measured gap by 0.3 eV on average.", "Coordinates of k are in the reciprocal axes of the conventional cell.", "The remaining notes are on the crystal's structure and ground state.", "Few compounds of Pa have been made, so a missing competing phase is likelier than usual.", "A partly filled 5f shell has several states in r²SCAN, and a calculation can end in one that is up to 0.1 eV per atom above the lowest, with another gap and another ranking of the magnetic orders. An order of the 5f electrons can distort a crystal far more here than it really does: in our tests it strained a cubic one by 3.5%.", "The ground state's moments on protactinium and neptunium are the spins alone, without the orbital moments that spin–orbit coupling brings. The real moments on protactinium and neptunium, and their order, may be quite different, or they may vanish.", "r²SCAN puts the filled 5f levels of protactinium and neptunium too high and the empty ones too low, so the real gap may be much wider than r²SCAN's.", "r²SCAN can choose the wrong magnetic order, or give one to a crystal that really has none.", "r²SCAN puts the magnetic metals Cr, Fe and Co too low in energy beside many of their compounds, so this crystal's energy above the hull may be too high."], "caution": "Some of these results are doubtful; see the notes after them.", "values": {"refractive_index_at_long_wavelengths": 3.82, "electronic_permittivity": 14.6, "refractive_index_at_589_nm": 3.32, "refractive_index_at_589_nm_by_polarisation": {"at 16° from c": 3.28, "at 32° from a": 3.06, "at 26° from b": 3.71}, "birefringence_at_long_wavelengths": 1.292, "birefringence_at_589_nm": 0.648, "abbe_number": null, "onset_of_direct_absorption_at_1_per_μm_eV": 1.15, "onset_above_band_gap_eV": 0.23, "onset_of_direct_absorption_at_10_per_μm_eV": 1.2, "direct_absorption_at_589_nm_per_μm": 30, "efficiency_of_an_ideal_solar_cell_0.5_μm_thick_by_direct_absorption_percent": 24.7}, "structure": {"cell": {"a": 6.539, "b": 6.541, "c": 7.486, "alpha": 90.23, "beta": 105.99, "gamma": 101.4}, "sites": [["Co", "2i", 0.2393, 0.247, 0.1823], ["Pa", "2i", 0.283, 0.6902, 0.9467], ["Np", "2i", 0.2733, 0.6921, 0.4416], ["S", "2i", 0.0305, 0.2692, 0.3706], ["S", "2i", 0.0395, 0.2815, 0.8891], ["S", "2i", 0.4727, 0.0198, 0.232], ["S", "2i", 0.4753, 0.4718, 0.7464]], "relaxed_in": "r²SCAN", "starting_structure": "a calculated one from the Alexandria database"}, "ground_state": {"method": "r²SCAN", "program": "dft", "energy_above_hull_meV_per_atom": 78, "magnetic_order": "antiferromagnetic"}, "notes_on_the_results": {"notes": ["Every transition is moved up by 0.86 eV, which makes the least direct gap 1.15 eV, as in HSE06. The band gap in HSE06 is 0.92 eV, and without phonons nothing is absorbed between the two.", "The transition across r²SCAN's least direct gap, at the zone-boundary point k = (0, 0.5, 0), is weak: its Kane energy 2|p|²/m is 0.21 eV, as a mean over polarisations. No transition at that point up to 3.0 eV higher has a mean Kane energy of 1 eV. But absorption is strong just above that gap, so the transition across the least direct gap doesn't describe the edge.", "Some polarisation reaches 1 per μm at 1.15 eV, and at 1.27 eV all of them do, a spread of 0.12 eV. The first polarisation lies at 29° from a and the last nearly perpendicular to the ac plane, 86° apart.", "Up to 8 eV, the mean ε₂, smoothed by 0.1 eV, has peaks of 24 at 1.5 eV and 10 at 2.2 eV.", "Light of 589 nm lies above the direct gap, so the index there is the real part of a complex one, which we haven't tested and which can change fast with the wavelength. The mean index doesn't rise from 656 nm to 486, where it is 2.99 and 2.70, so it has no Abbe number.", "Sunlight (AM1.5G) offers 51.9 mA/cm² above the band gap of 0.92 eV, of which a film 500 nm thick on a mirror, with no reflection at its front, absorbs 42.4 by direct transitions. With only the radiative loss of a perfect absorber with that gap, a film's efficiency would be 24.7%. That is as uncertain as the absorption near the edge.", "The shift exceeds the gap that it corrects, so the strength of the absorption near the edge is uncertain. Where that absorption is strong, the index is uncertain too, even at long wavelengths. In a magnet one shift for all transitions is crude, and those within an ion's own shell, which colour many such crystals, are missing. With Pa and Np, spin–orbit coupling could lower the edge by anything from almost nothing to about 1.2 eV, and no value from this spectrum is corrected for that. If p, d or f levels of Pa and Np form a band edge, spin–orbit coupling mixes them, which can brighten a weak or forbidden transition, though not one that parity forbids, and can shrink the spread between polarisations. r²SCAN misplaces the f levels of Pa and Np, so the transitions from or to them are unreliable.", "The remaining notes are on the crystal's structure and ground state.", "The crystal's relaxation began in space group P2_1/m with 14 atoms in the primitive cell, and didn't keep that symmetry."]}, "run_times": {"this_property": ["HSE06 single point with band energies, 3 runs (14 atoms, 36 k-points, spin-polarised): from 27 min (bands at 7 k-points) to 49 min (bands at 1 k-point) on 16 vCPUs (Intel Xeon), summing to 2.1 h.", "PBEsol+U single point, 2 runs (14 atoms, 12 k-points, spin-polarised): 34 s to 4.7 min each on 4 vCPUs (Intel Xeon).", "PBEsol+U search for the lowest filling of the orbitals (14 atoms, 12 k-points, spin-polarised, light settings): 1.9 min on 4 vCPUs (Intel Xeon).", "r²SCAN single point with independent-particle optics, with its SCF unconverged (14 atoms, 144 k-points, 116 empty bands, spin-polarised): 12 min on 16 vCPUs (Intel Xeon).", "r²SCAN single point with independent-particle optics (14 atoms, 144 k-points, 116 empty bands, k·p interpolation between the k-points, spin-polarised): 31 min on 32 vCPUs (Intel Xeon).", "r²SCAN single point with independent-particle optics (14 atoms, 144 k-points, 1 k-point for the optics, 76 empty bands, spin-polarised): 6.7 min on 16 vCPUs (Intel Xeon).", "Together these used 55 vCPU-hours."]}}